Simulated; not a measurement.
{"property": "migration barrier of a dopant or an impurity", "host": "ZrN", "host_structure": "rock-salt", "guest": "Ta", "defect": "Ta on a site of Zr, paired with a vacancy of Zr", "definition": "The highest point of the lowest path that was found on which the guest can travel without end in at least one direction, counted from the defect's lowest form (a form is a relaxed local minimum). As for diffusion in equilibrium, the path needn't pass through that form, though a guest that starts there has to get out of it first. Only paths on which the vacancy stays within 4.6 Å of the guest's site count, so the path has any way that the vacancy needs round the guest as well as their exchange. At most one host atom may be on a site of another element, and it has to stay near the guest. It leaves out the energy to form the vacancy.", "method": "Plane-wave PAW DFT in our DFT code, on the host's r²SCAN lattice, with the supercell fixed and all atoms free. Forms were relaxed from many starts and joined by climbing-image elastic bands, in r²SCAN at 420 eV, in 128 sites with 2×2×2 k-points. In all it took 9 relaxations and 12 bands in r²SCAN. r²SCAN's barrier is from single points on the deciding structures, at 520 eV with 4×4×4 k-points. It has no spin polarisation. There is no zero-point, thermal, spin–orbit or added dispersion term.", "known_errors": "r²SCAN missed 10 measured activation energies of solutes in Cu and Al by 0.23 eV on average (at worst 0.56 too low). No other host was checked. The search can miss a lower form or path. A second one, with other random starts and twice the effort, moved 3 of 97 barriers by over 0.1 eV. VASP, on the same structures, came within 0.02 eV of 18 r²SCAN barriers of closed-shell defects in hosts with a gap, on average, and 0.11 at worst.", "migration_barrier_eV": {"r2SCAN": 4.28}, "r2SCAN_barrier_is_for_travel": "in all three dimensions", "highest_hop_in_which_the_guest_moves": {"top_over_the_lowest_form_eV": {"r2SCAN": 4.28}, "top_over_its_own_lower_end_in_r2SCAN_as_relaxed_eV": 4.33}, "directions": {"about": "These are r²SCAN's as relaxed, and those by extent count from form A. Directions and planes are in the conventional cell, and stand for their equivalents, which together may span more dimensions than one path does. All but the lowest had a lighter search, and so are upper bounds.", "r2SCAN_barriers_by_extent_of_travel_eV": {"in all three dimensions": 4.38}}, "path": {"about": "Structures and energies here are r²SCAN's as relaxed, before the final single points, and energies count from form A. A letter stands for all of a form's copies by symmetry, and a hop may be taken either way. Up to five of the lowest forms are listed, with those on the path. Other atoms than those named may lie well off their sites.", "forms": {"A": {"r2SCAN_energy_eV": 0.0, "is": "Ta on a site of Zr, with a site of Zr empty 4.6 Å from its own. Nearest to the guest are 6 N at 2.21 to 2.25 Å."}, "B": {"r2SCAN_energy_eV": 0.05, "is": "Ta on a site of Zr, with a site of Zr empty 3.2 Å from its own. Nearest to the guest are 6 N at 2.16 to 2.29 Å."}}, "hops": [{"hop": 1, "between": ["B", "B"], "largest_moves": "Ta by 3.0 Å", "r2SCAN_energies_along_it_eV": [0.05, 0.67, 3.03, 4.25, 4.38, 4.1, 2.09, 0.68, 0.05], "is_the_highest": true}, {"hop": 2, "between": ["B", "B"], "largest_moves": "Zr by 3.1 Å", "r2SCAN_energies_along_it_eV": [0.05, 0.64, 2.23, 3.78, 4.21, 3.89, 2.19, 0.64, 0.06]}], "a_sequence_of_hops_that_repeats": [1, 2], "at_the_highest_saddle": "Nearest to the guest are 4 N at 1.96 to 2.20 Å.", "r2SCAN_top_of_the_lowest_path_found_that_passes_through_A_as_relaxed_eV": 4.44}, "r2SCAN_as_relaxed_by_sites_in_the_supercell_eV": {"128": 4.38}, "structures": {"about": "The cells are the host's r²SCAN ones. The atoms are those within 4.5 Å of the guest, in Å from it, as r²SCAN relaxed them. The saddle needn't lie beside the lowest form.", "space_group": "Fm-3m (225)", "conventional_cell_ang": [[4.586, 0.0, 0.0], [0.0, 4.586, 0.0], [0.0, 0.0, 4.586]], "supercell_ang": [[0.0, 9.172, 9.172], [9.172, 0.0, 9.172], [9.172, 9.172, 0.0]], "lowest_form": ["Ta 0.00 0.00 0.00", "N 0.01 0.01 -2.21", "N 0.00 0.00 2.22", "N -2.23 0.01 0.11", "N 0.01 -2.24 0.11", "N 2.24 0.01 0.11", "N 0.01 2.25 0.11", "Zr 0.01 -2.27 -2.19", "Zr -2.28 0.01 -2.19", "Zr 0.01 2.29 -2.19", "Zr 2.29 0.00 -2.19", "Zr -2.27 -2.27 0.09", "Zr 2.29 -2.27 0.09", "Zr -2.27 2.29 0.09", "Zr 2.28 2.28 0.09", "Zr 0.01 -2.23 2.42", "Zr -2.23 0.01 2.43", "Zr 0.01 2.24 2.42", "Zr 2.24 0.01 2.43", "N -2.29 -2.29 -2.20", "N -2.29 2.30 -2.20", "N 2.30 -2.29 -2.20", "N 2.30 2.30 -2.20", "N -2.28 -2.28 2.38", "N -2.28 2.29 2.38", "N 2.29 -2.28 2.38", "N 2.29 2.29 2.38", "Zr 0.01 0.01 -4.49"], "highest_saddle": ["Ta 0.00 0.00 0.00", "N -1.44 1.23 -0.52", "N 1.23 -1.44 -0.52", "N 0.97 0.97 1.62", "N -1.10 -1.10 1.56", "Zr -1.38 1.18 1.94", "Zr 1.18 -1.38 1.94", "Zr -1.21 1.01 -2.77", "Zr 1.01 -1.21 -2.77", "N 1.06 1.06 -2.84", "N -1.25 -1.25 -2.86", "N 1.04 3.43 -0.51", "N 3.43 1.04 -0.51", "Zr -1.22 3.40 -0.51", "Zr 3.40 -1.22 -0.51", "Zr -3.59 1.03 -0.53", "Zr 1.03 -3.59 -0.53", "N -1.23 -3.63 -0.52", "N -3.63 -1.23 -0.52", "Zr 1.04 3.32 1.73", "Zr 3.32 1.04 1.73", "N -1.27 3.40 1.79", "N 3.40 -1.27 1.79", "Zr -3.50 -1.23 1.72", "Zr -1.23 -3.50 1.72", "N -3.59 1.07 1.79", "N 1.07 -3.59 1.79", "Zr 1.05 1.05 4.04", "Zr -1.23 -1.23 4.03", "Zr 3.30 1.04 -2.75", "Zr 1.04 3.30 -2.75", "N 1.06 -1.25 4.14", "N -1.25 1.06 4.14"]}, "warnings_in_any_run_including_those_set_aside": {"cutoff_below_recommended": "The cutoff of 420 eV is below the recommended 500 eV.", "neb_end_point": "The last end point has a residual force of 0.0657 eV/Å, so the barrier from this end point is underestimated."}, "run_times": ["a stretch of the search, which is many r²SCAN relaxations and elastic bands, in our DFT code, 3 runs (127 atoms): 1,373 to 6,262 s each on 16 vCPUs (AMD EPYC).", "r²SCAN single point, at the higher cutoff and on the finer mesh, in our DFT code, 4 runs (127 atoms): 376 to 452 s each on 16 vCPUs (AMD EPYC)."]}